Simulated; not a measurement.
{"formula": "Co7Ga", "space_group": "Fm-3m", "property": "magnetocrystalline anisotropy and orbital moments", "method": {"name": "r²SCAN with spin–orbit coupling, by second variation with a local stand-in for r²SCAN's exchange–correlation kernel in the spins' response", "program": "dft", "known_error": "We haven't tested its orbital moments against measurements."}, "notes": ["Orbital moments are means over a site's atoms, within atomic spheres, in second variation, and positive where parallel to the atom's spin.", "The finest k-mesh has 432 points, with 61 empty bands and a smearing of 0.1 eV.", "An element's sites are numbered as they come in the structure.", "The remaining notes are on the crystal's structure and ground state.", "r²SCAN puts the magnetic metals Cr, Fe and Co too low in energy beside many of their compounds, so one that has been made can seem unstable, most of all where that element is among its competing phases.", "r²SCAN can give a metal moments that are too large, or that the real one lacks, and can choose the wrong order."], "structure": {"cell": {"a": 7.099}, "sites": [["Co", "4a", 0, 0, 0], ["Co", "24d", 0, 0.25, 0.25], ["Ga", "4b", 0.5, 0.5, 0.5]], "relaxed_in": "r²SCAN", "starting_structure": "a guess, made by putting other elements into a known structure and scaling its cell"}, "values": {"anisotropy_constant_MJ_per_m3": null, "spin_magnetisation_T": 1.54, "orbital_moments_μB": {"spins along a": {"Co1": 0.068, "Co2": 0.066}}}, "ground_state": {"method": "r²SCAN", "program": "dft", "energy_above_hull_meV_per_atom": 50, "magnetic_order": "ferromagnetic"}, "notes_on_the_results": {"notes": ["Spin–orbit coupling is added to the collinear state by second variation. In r²SCAN the spin moments within atomic spheres are Co1 1.94, Co2 1.78, Ga −0.06 μB.", "The crystal and its order are cubic, so to second order in the coupling no direction is favoured. The fourth-order constant that is left isn't calculated. In a metal it is usually some hundredths of a MJ/m³, but can be much more where an atom has a large orbital moment."]}, "run_times": {"this_property": ["r²SCAN single point with force-theorem magnetic anisotropy (8 atoms, 432 k-points, spin-polarised): 40 s on 4 vCPUs (AMD EPYC)."]}}